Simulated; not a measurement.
{"formula": "FeRh5Pt6", "space_group": "Immm", "property": "orbital make-up of the electronic states", "method": {"name": "r²SCAN, with Löwdin's projections of the states", "program": "our DFT code", "known_error": "In our tests on 61 crystals, our DFT code and VASP agreed within 0.05 eV on a centre and 1 point on a share nine times in ten, but another choice of orbitals often changes a share by 10 to 60% of itself, and typically moves a centre by 0.1 eV, or by 0.3 for an early metal's d and 0.7 for a metal's p."}, "notes": ["Our DFT code projects the states on free atoms' orbitals, made orthogonal by Löwdin's method, and our own script averages over energy, so counts and shares are approximate.", "A shell's centre is the mean energy of the middle 80% of its filled states, over all its element's atoms, and its marks are the means around their 10% and 90% points. Its count includes its share of the bonds, so a formally empty shell has one too.", "Energies are from the Fermi level, and states are counted down to −12 eV. A shell may have gaps between its marks, so its centre is a mean and needn't be a level. Weight in a distant band can pull a mark far out, and the centre too.", "Densities of states are of both spins, and are converged to about 5%, except beside narrow peaks and in dips. Those at the Fermi level are averaged over about 0.1 eV, so beside a steep edge they take in its tail.", "The rest of the states lies in shells that aren't named, such as most elements' outer s, or in no orbital, as between the atoms. Most metals' empty p shells aren't projected on, so their neighbours' counts and shares take in part of that weight.", "These states are calculated without spin–orbit coupling, which would split Pt 5d.", "The remaining notes are on the crystal's structure and ground state.", "r²SCAN puts the magnetic metals Cr, Fe and Co too low in energy beside many of their compounds, so one that has been made can seem unstable, most of all where that element is among its competing phases.", "r²SCAN can give a metal moments that are too large, or that the real one lacks, and can choose the wrong order."], "values": {"filled_shells": {"Fe 3d": {"electrons_per_atom": 6.4, "centre_eV": -3.96, "lower_mark_eV": -6.0, "upper_mark_eV": -1.2}, "Rh 4d": {"electrons_per_atom": 8.2, "centre_eV": -2.79, "lower_mark_eV": -5.8, "upper_mark_eV": -0.5}, "Pt 5d": {"electrons_per_atom": 8.9, "centre_eV": -3.87, "lower_mark_eV": -6.2, "upper_mark_eV": -1.1}}, "states_at_the_fermi_level_per_eV_per_atom": 1.19, "mean_states_per_eV_per_atom_in_ranges_from_the_fermi_level": {"−1.5 to 0 eV": 1.19, "−0.3 to 0 eV": 1.11, "0 to 0.3 eV": 1.33, "0 to 1.5 eV": 0.88}, "shares_at_the_fermi_level_percent": {"Rh 4d": 52, "Pt 5d": 40, "Fe 3d": 3, "the rest": 5}, "states_at_the_fermi_level_per_eV_per_atom_of_its_element": {"Fe 3d": 0.41, "Rh 4d": 1.48, "Pt 5d": 0.96}}, "structure": {"cell": {"a": 3.857, "b": 7.766, "c": 11.574}, "sites": [["Fe", "2a", 0, 0, 0], ["Rh", "2d", 0.5, 0, 0.5], ["Rh", "4i", 0, 0, 0.3365], ["Rh", "4j", 0.5, 0, 0.1635], ["Pt", "4h", 0, 0.2543, 0.5], ["Pt", "8l", 0, 0.2467, 0.1666]], "relaxed_in": "r²SCAN", "starting_structure": "a calculated one from the Alexandria database"}, "ground_state": {"method": "r²SCAN", "program": "our DFT code", "energy_above_hull_meV_per_atom": 23, "magnetic_order": "antiferromagnetic"}, "notes_on_the_results": {"notes": ["Within 1.5 eV of the Fermi level the density of states, per eV and atom and averaged over about 0.1 eV, is highest (1.34) at +0.20 eV. Within 1.5 eV of the Fermi level it is lowest (0.35) at the upper end of that range."]}, "run_times": {"this_property": ["Our DFT code, r²SCAN single point with density of states (24 atoms, 135 k-points, 918-point k-mesh for the density of states, spin-polarised): 3.8 min on 16 vCPUs (Intel Xeon)."]}}